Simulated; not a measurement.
{"formula": "GeSe", "space_group": "Pnma", "property": "the electronic and static permittivities, Born charges and optical vibrations at Γ", "method": {"name": "the dielectric response, starting from the crystal as relaxed in LDA", "program": "our DFT code", "run_in": "LDA", "as_run": ["Our DFT code calculated the response to a field and the vibrations at Γ by perturbation theory in LDA, for the relaxed crystal."], "by_quantity": ["birefringence: LDA, of the electrons alone, at long wavelengths; in size", "refractive index: LDA, of the electrons alone, at long wavelengths"], "in_general": "Perturbation theory gives the electronic permittivity and, except in most magnets, the Born charges. Where it can't take the ground state's functional, another stands in. Harmonic vibrations give the ions' part. Against measurements, r²SCAN's electronic permittivity was typically 5% off (HSE06's 2%), at worst 31% high or 66% low, and the top frequency 3%. Across 120 crystals, r²SCAN's static permittivity was typically 4% off below 20, and 21% above. Our DFT code gives the electrons' response and force constants. A repeat uses VASP. Our own scripts take slopes where runs give only forces or Berry phases, impose symmetry and sum rules, find the modes, and apply Gonze and Lee's formulas.", "caveats": ["In our tests r²SCAN's ε∞ was 7% above measurement in GaAs, but 29% in Cu₂O, whose band edge has d states."]}, "notes": ["Our DFT code calculated the response to a field and the vibrations at Γ by perturbation theory in LDA, for the relaxed crystal."], "caution": "Some of these results are doubtful; see the notes after them.", "structure": {"cell": {"a": 10.594, "b": 3.823, "c": 4.222}, "sites": [["Ge", "4c", 0.118, 0.25, 0.1076], ["Se", "4c", 0.356, 0.25, 1.0076]], "relaxed_in": "LDA", "starting_structure": "a measured one from the Crystallography Open Database"}, "values": {"electronic_permittivity": 22.15, "static_permittivity": 37.8, "refractive_index": 4.707, "birefringence": 0.291, "lowest_optical_vibration_at_Γ_in_cm⁻¹": 35, "highest_vibration_at_Γ_without_the_longitudinal_shift_in_cm⁻¹": 214, "highest_vibration_at_Γ_with_the_longitudinal_shift_in_cm⁻¹": 214}, "notes_on_the_results": {"notes": ["Electronic permittivity ε∞, with the ions held: 21.47 along a, 23.87 along b and 21.11 along c, with a mean of 22.15. Well below the gap and above the vibrations, the mean gives a refractive index of 4.707, and the birefringence is 0.291. Light that passes straight through the layers has indices of 4.595 and 4.885, which differ by 0.291. In LDA, whose gaps are usually too narrow, the least direct gap is only 0.65 eV, so the index and the figures that follow from it may be too large. In our tests r²SCAN's ε∞ was 7% above measurement in GaAs, but 29% in Cu₂O, whose band edge has d states.", "Born charges in e, as means over directions: Ge +3.37 (principal values +2.70, +3.58 and +3.84), Se −3.37 (principal values −3.84, −3.83 and −2.44).", "Static permittivity, with the ions free and the cell held: 36.2 along a, 45.9 along b and 31.3 along c, with a mean of 37.8. For a field straight across the layers it is 36.2. Of the 15.7 that the ions add to the mean, 7.34 comes from the vibration at 143 cm⁻¹ (kinetic energy 52% Ge and 48% Se), 3.77 from that at 162 cm⁻¹ (51% Se and 49% Ge) and 1.76 from that at 175 cm⁻¹ (58% Se and 42% Ge). The lowest vibration that adds 0.1 or more is at 76 cm⁻¹ (60% Ge and 40% Se), and adds 0.91. The polar vibrations' mean frequency, weighted by what each adds and taken over inverse squares, is 138 cm⁻¹.", "Optical vibrations at Γ, without the longitudinal shift, run from 35 to 214 cm⁻¹, and number 21. The lowest one's kinetic energy is 51% Ge and 49% Se, and the highest one's 51% Se and 49% Ge. With the field that a long polar wave brings, the polar vibrations reach 210 cm⁻¹ at most, so the highest frequency is still the 214 of one that isn't polar."], "on_the_method": {"caveats": ["In LDA, whose gaps are usually too narrow, the least direct gap is only 0.65 eV, so the index and the figures that follow from it may be too large."]}}, "run_times": {"this_calculation": ["Our DFT code, LDA DFPT Γ-point phonons, permittivity and Born charges with their ground state (8 atoms, 240 k-points, 5,280-point k-mesh for the field's response in a reduced basis): 5.5 min on 16 vCPUs (AMD EPYC)."]}}